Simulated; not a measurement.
{"formula": "CaY2Zr3N6", "space_group": "C2/m", "property": "optical response and colour of a metal", "method": {"name": "r²SCAN", "program": "dft", "known_error": "In our tests on 21 metals, its reflectance near 633 nm missed the measured one by 4 percentage points in the median, but by 19 to 28 in copper, TiN and AuAl₂, and in an earlier test by 38 in VN."}, "notes": ["The spectrum is that of independent particles, without local fields or spin–orbit coupling. The free electrons' damping isn't calculated, but taken as 0.1 eV. The transitions between bands are smeared by 0.1 eV, and their lifetimes, which would smooth peaks and dips, are left out.", "A reflectance is a flat surface's at normal incidence, and the colour is that of its mirror reflection in daylight. They and ε are means over polarisations. The film is free-standing and has that mean ε, and the sunlight is AM1.5G. The sphere is far smaller than the wavelength, and a value for a range is a mean over photon energy. The dip is the lowest clear local minimum from 390 to 750 nm, and its place is only rough.", "The lowest plasmon is taken as the first energy at which ε₁ rises through zero with an ε₂ under 2, or under 5 if that zero is sharp. The strongest peak of energy loss can lie far higher."], "values": {"unscreened_plasma_energy_of_free_electrons_eV": 5.08, "least_unscreened_plasma_energy_over_polarisations_eV": 4.92, "polarisation_of_plasmon_and_onset": "none, as they are those of the mean ε", "lowest_plasmon_eV": 1.96, "interband_onset_eV": null, "width_of_clear_window_above_plasmon_eV": 0.74, "reflectance_percent": {"450 nm": 18, "550 nm": 5, "633 nm": 19, "650 nm": 34}, "permittivity_at_633_nm": {"ε1": -0.05, "ε2": 0.79}, "dip_in_reflectance": {"wavelength_nm": 580, "reflectance_percent": 3}, "interband_ε2": {"0.5 eV": 9.0, "0.75 eV": 3.2, "1 eV": 1.7, "1.25 eV": 1.0, "1.5 eV": 0.65, "2 eV": 0.44, "3 eV": 2.9, "5 eV": 3.3}, "plasmonic_quality_−ε1/ε2_at_633_nm": 0.06, "colour_CIELAB": {"L*": 33, "a*": 28, "b*": -28, "C*": 39}, "sunlight_absorbed_by_an_opaque_piece_percent": 45, "daylight_through_a_10_nm_film_percent": 92, "width_of_hyperbolic_range_eV": 0.0, "absorption_of_a_small_sphere_in_water_um2_per_um3": {"400 to 700 nm": 8.5, "700 to 1350 nm": 35}, "mean_interband_ε2_from_800_to_2500_nm": 2.4}, "structure": {"cell": {"a": 14.596, "b": 3.318, "c": 6.722, "beta": 104.3}, "sites": [["Ca", "2a", 0, 0, 0], ["Y", "4i", 0.3344, 0, 0.6694], ["Zr", "2c", 0, 0, 0.5], ["Zr", "4i", 0.3346, 0, 0.1666], ["N", "4i", 0.1626, 0, 0.5931], ["N", "4i", 0.173, 0, 0.0727], ["N", "4i", 0.4949, 0, 0.2681]], "relaxed_in": "r²SCAN", "starting_structure": "a calculated one from the Alexandria database"}, "ground_state": {"method": "r²SCAN", "program": "dft", "energy_above_hull_meV_per_atom": 0, "magnetic_order": "none"}, "notes_on_the_results": {"notes": ["The free electrons' plasma energy is 5.08 eV (5.3 along b, 5.1 at 5° from c and 4.9 nearly perpendicular to the bc plane). With the transitions between bands, the lowest plasmon lies at 1.96 eV, where the mean ε₁ rises through zero and ε₂, with the free electrons' part, is 0.78.", "Up to 8 eV, the mean ε₂ of the transitions between bands has a local peak of 5.5 at 3.8 eV. It is already over 1 at 0.3 eV, the lowest energy that is looked at, so no onset is given. But it falls under 1 higher up. Counting only energies below 5 eV, it stays there longest from 1.27 eV, and that stretch ends at 2.71 eV. It stays under 1 from the plasmon up to 2.71 eV, which is a clear window of 0.74 eV.", "At 633 nm, by axis, ε is −0.32 + 0.84i at 14° from c, −0.06 + 0.78i along b and 0.25 + 0.74i at 28° from a. Depending on the polarisation, the reflectance runs from 11 to 28%, a contrast of 17 points.", "Between 0.5 and 5 eV, a small sphere of it in water absorbs with its most prominent peak at 1.65 eV, where its cross-section for each volume is 154 μm² per μm³ and ε is −3.5 + 1.1i for the polarisation that absorbs most. The sphere's plasmon needs ε₁ near −3.5 and a small ε₂.", "From 1.94 eV to 1.99 eV, ε₁ is negative for one polarisation and positive for another. But to count as hyperbolic it has to be larger in size than ε₂ in both, and no such range is 0.05 eV wide. Within that stretch it comes nearest at 1.96 eV, where ε is −0.31 + 0.84i at 14° from c and 0.27 + 0.74i at 28° from a."]}, "run_times": {"this_property": ["r²SCAN single point with independent-particle optics (12 atoms, 450 k-points, 130 bands, k·p interpolation between the k-points): 53 s on 16 vCPUs (AMD EPYC)."]}}